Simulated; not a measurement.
{"formula": "La3YMg4", "space_group": "P4/mmm", "property": "optical response and colour of a metal", "method": {"name": "r²SCAN", "program": "dft", "known_error": "In our tests on 21 metals, its reflectance near 633 nm missed the measured one by 4 percentage points in the median, but by 19 to 28 in copper, TiN and AuAl₂, and in an earlier test by 38 in VN."}, "notes": ["The spectrum is that of independent particles, without local fields or spin–orbit coupling. The free electrons' damping isn't calculated, but taken as 0.1 eV. The transitions between bands are smeared by 0.1 eV, and their lifetimes, which would smooth peaks and dips, are left out.", "A reflectance is a flat surface's at normal incidence, and the colour is that of its mirror reflection in daylight. They and ε are means over polarisations. The film is free-standing and has that mean ε, and the sunlight is AM1.5G. The sphere is far smaller than the wavelength, and a value for a range is a mean over photon energy. The dip is the lowest clear local minimum from 390 to 750 nm, and its place is only rough.", "These are the figures of the magnetic order that is given, and can change much with that order. The plasma energy and colour can be far off if the moments are false. r²SCAN misplaces the f levels of La, so the transitions from or to them are unreliable.", "The lowest plasmon is taken as the first energy at which ε₁ rises through zero with an ε₂ under 2, or under 5 if that zero is sharp. The strongest peak of energy loss can lie far higher. Over 8 eV ε₁ often grazes zero, so the plasmon can be many eV wide, and another zero could have counted. Its energy hasn't been tested against measurement."], "caution": "The crystal's structure or ground state is in some doubt; see the notes after the results.", "structure": {"cell": {"a": 3.913, "c": 15.923}, "sites": [["La", "1a", 0, 0, 0], ["La", "2g", 0, 0, 0.2568], ["Y", "1b", 0, 0, 0.5], ["Mg", "2h", 0.5, 0.5, 0.1277], ["Mg", "2h", 0.5, 0.5, 0.3867]], "relaxed_in": "r²SCAN", "starting_structure": "a calculated one from the Alexandria database"}, "values": {"unscreened_plasma_energy_of_free_electrons_eV": 2.68, "least_unscreened_plasma_energy_over_polarisations_eV": 2.01, "polarisation_of_plasmon_and_onset": "across c", "lowest_plasmon_eV": 10.58, "interband_onset_eV": null, "reflectance_percent": {"450 nm": 58, "550 nm": 56, "633 nm": 64, "650 nm": 64}, "permittivity_at_633_nm": {"ε1": -9.1, "ε2": 18}, "dip_in_reflectance": {"wavelength_nm": 510, "reflectance_percent": 52}, "interband_ε2": {"0.5 eV": 51, "0.75 eV": 31, "1 eV": 34, "1.25 eV": 36, "1.5 eV": 27, "2 eV": 17, "3 eV": 9.6, "5 eV": 4.4}, "plasmonic_quality_−ε1/ε2_at_633_nm": 0.51, "colour_CIELAB": {"L*": 80, "a*": 6, "b*": 0, "C*": 6}, "sunlight_absorbed_by_an_opaque_piece_percent": 39, "daylight_through_a_10_nm_film_percent": 30, "width_of_hyperbolic_range_eV": 0.0, "absorption_of_a_small_sphere_in_water_um2_per_um3": {"400 to 700 nm": 20, "700 to 1350 nm": 4.7}, "mean_interband_ε2_from_800_to_2500_nm": 34}, "ground_state": {"method": "r²SCAN", "program": "dft", "energy_above_hull_meV_per_atom": 4, "magnetic_order": "ferrimagnetic", "kind_of_order_is_decided_in_this_method": false}, "notes_on_the_results": {"notes": ["The free electrons' plasma energy is 2.68 eV (3.0 across c and 2.0 along c). The plasmon is given for light polarised across c, where the crystal conducts best. That polarisation's ε₁ first rises through zero at 0.72 eV, but with an ε₂ of 33 that is too damped to count as a plasmon. The lowest zero that is sharp, or has little loss, is the plasmon at 10.58 eV.", "Up to 8 eV, the mean ε₂ of the transitions between bands has a local peak of 5.3 at 5.4 eV. For light polarised across c, the ε₂ of the transitions between bands is already over 1 at 0.3 eV, the lowest energy that is looked at, so no onset is given. A clear window, in which it stays under 1 just above the plasmon, is looked for only where the plasmon lies under 5 eV.", "Between 0.5 and 5 eV, a small sphere of it in water absorbs with its most prominent peak at 4.24 eV, where its cross-section for each volume is 136 μm² per μm³ and ε is −2.9 + 3.2i. The sphere's plasmon needs ε₁ near −3.5 and a small ε₂.", "From 5.05 eV to 5.30 eV, ε₁ is negative for one polarisation and positive for another, and that is the widest of several such stretches. But to count as hyperbolic it has to be larger in size than ε₂ in both, and no such range is 0.05 eV wide. Within that stretch it comes nearest at 5.16 eV, where ε is −0.78 + 5.1i across c and 0.45 + 4.2i along c.", "The remaining notes are on the crystal's structure and ground state.", "The magnetic order is undecided, since the lowest states are too close to rank with confidence. DFT often gives a metal weak moments that the real one lacks, so this one's may not be real."]}, "run_times": {"this_property": ["r²SCAN single point with independent-particle optics (8 atoms, 392 k-points, 150 bands, k·p interpolation between the k-points, spin-polarised): 3.7 min on 4 vCPUs (AMD EPYC)."]}}